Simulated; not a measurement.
{"formula": "RbCoScCl6", "space_group": "C2", "property": "magnetic ground state among collinear orders", "method": {"name": "r²SCAN+U+rVV10 (U = 2.3 eV on Co)", "program": "dft", "known_error": "On oxides and halides with a U in our tests, it told rightly whether a magnet has a net moment or is an antiferromagnet in 158 of 184, missed measured ordered moments by 0.3 μB on average, and gave an order to 10 of 11 that really have none. Its competing phases and elements may have used any of our builds. Put on one zero, their energies agreed within 0.13 meV per atom in nine of ten, but about one magnetic run in fifty ended in another state."}, "notes": ["The moments are spins alone, and a site's is that within a sphere whose radius is about 0.4 of its atom's shortest bond.", "A label such as Cl3 counts that element's sites, in the structure's order.", "The crystal's structure is within 0.1 Å of space group P312.", "In our tests on five chlorides and bromides, the gap in r²SCAN with a U was up to 1.5 eV too narrow.", "With a U, an order of the d orbitals can distort a crystal far more than it really does."], "caution": "Some of these results are doubtful; see the notes after them.", "values": {"magnetic_order": "ferromagnetic", "kind_of_order_is_decided_in_this_method": false, "net_moment_μB_per_formula_unit": 3.0, "magnetisation_T": 0.14, "site_moments_μB": {"Co": 2.68, "Cl3": 0.03, "Cl1": 0.03, "Cl2": 0.03}, "list_of_orders": [{"order": "spins opposed in all of the Co–Co pairs at 6.38 Å, half at 6.40 Å and all at 7.24 Å", "energy_meV_per_magnetic_atom": -0.2}, {"order": "spins opposed in all of the Co–Co pairs at 6.38 Å, half at 6.40 Å and none at 7.24 Å", "energy_meV_per_magnetic_atom": -0.2}, {"order": "spins opposed in none of the Co–Co pairs at 6.38 Å, all at 6.40 Å and none at 7.24 Å", "energy_meV_per_magnetic_atom": -0.1}, {"order": "spins opposed in none of the Co–Co pairs at 6.38 Å, all at 6.40 Å and all at 7.24 Å", "energy_meV_per_magnetic_atom": -0.1}, {"order": "parallel spins", "energy_meV_per_magnetic_atom": 0}]}, "structure": {"cell": {"a": 6.382, "b": 11.093, "c": 7.24, "beta": 90.09}, "sites": [["Rb", "2a", 0, 0, 0], ["Co", "2b", 0, 0.6667, 0.5], ["Sc", "2b", 0, 0.3339, 0.5], ["Cl", "4c", 0.1253, 0.5022, 0.6984], ["Cl", "4c", 0.1802, 0.815, 0.6944], ["Cl", "4c", 0.1872, 0.1838, 0.6958]], "relaxed_in": "r²SCAN+U+rVV10 (U = 2.3 eV on Co)", "starting_structure": "a calculated one from the Alexandria database"}, "ground_state": {"method": "r²SCAN+U+rVV10", "program": "dft", "energy_above_hull_meV_per_atom": 30}, "notes_on_the_results": {"notes": ["By their coarse meshes of k-points, the list's energies can be several meV off.", "The lowest orders that were compared lie within 1 meV per magnetic atom of each other, so in this method the crystal would order only below about 10 K, if at all, unless other pairs of spins couple more strongly.", "The crystal's relaxation began in space group P312 with 9 atoms in the primitive cell, and didn't keep that symmetry.", "The magnetic order is undecided, since the lowest states are too close to rank with confidence. One of them has opposed spins and no net moment, and the values are for another.", "No state is clearly lower than this one, of those found from seven collinear starts. The list's distances and energies, per Co, are from rougher runs with fewer k-points, on the structure relaxed from parallel spins. With the full k-points, and relaxed only where that promised a gain, the best other state lies 0.2 meV per Co lower. That is so slight that parallel spins are shown by convention. The list leaves out further states, from 0.0 up.", "The electrons with a U may settle in several states, and this is the lowest that a search found in this cell. The orbitals with a U have less symmetry than the starting structure, and the atoms were free to follow. A run that starts from free atoms' orbitals, with high parallel spins, ends instead in a metal. That lies 105 meV per atom above the lowest state that a search of the orbitals finds, with both on a starting guess that a learned potential had relaxed and DFT hadn't."]}}